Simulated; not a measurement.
{"formula": "SrNiSb", "space_group": "P6_3/mmc", "property": "relaxed structure and formation energy", "method": {"name": "r²SCAN+rVV10", "program": "dft", "known_error": "On compounds with a large volume per atom in our tests, it missed measured formation enthalpies by 0.06 eV per atom and volumes by 1.7% on average. Its competing phases and elements may have used any of our builds. Put on one zero, their energies agreed within 0.13 meV per atom in nine of ten, but about one magnetic run in fifty ended in another state."}, "notes": ["A learned potential took the relaxation's first steps, and DFT finished it. No distortion of lower symmetry was looked for, except any that an order of spins or orbitals brings, so the crystal may be unstable against one.", "The values with spin–orbit coupling rest on a further run, with no atom moved and the spins started along c. All the others leave it out.", "The hull is built from a list of measured and predicted phases of these elements, in the same method. Most of those were relaxed by a learned potential and then loosely by DFT, which in a few left the potential's cell as it was.", "In our tests the cohesive energies of 22 transition metals missed by 0.4 eV per atom on average, and a compound carries its elements' errors in proportion.", "The states at the Fermi level are averaged over about 0.1 eV."], "caution": "Some of these results are doubtful; see the notes after them.", "values": {"formation_energy_eV_per_atom": -0.718, "energy_above_hull_meV_per_atom": 71, "cohesive_energy_eV_per_atom": 3.93, "band_gap_eV": 0.0, "states_at_fermi_level_per_eV_per_atom": 0.71, "unenhanced_sommerfeld_coefficient_mJ_per_K2_per_mol_of_atoms": 1.68, "density_g_per_cm3": 5.95, "volume_Å3_per_atom": 24.95, "magnetic_order": "ferromagnetic", "kind_of_order_is_decided_in_this_method": false, "net_moment_μB_per_formula_unit": 0.27, "formation_energy_with_spin_orbit_eV_per_atom": -0.717, "band_gap_with_spin_orbit_eV": 0.0, "dimensions_of_bonding": 3, "is_polar": false, "nearest_neighbours_Å": {"Ni–Sb": 2.5, "Sr–Ni": 3.4}, "neighbours": {"Sr": "6 Ni at 3.40 Å and 6 Sb at 3.40 Å", "Ni": "3 Sb at 2.50 Å and 6 Sr at 3.40 Å", "Sb": "3 Ni at 2.50 Å and 6 Sr at 3.40 Å"}, "lowest_mixture_of_other_formulas": [{"formula": "Sr5Sb4", "space_group": "Cmce", "share_of_atoms": 0.6, "formation_energy_eV_per_atom": -1.254, "structure_is_by_analogy": true}, {"formula": "Ni", "share_of_atoms": 0.267}, {"formula": "NiSb", "space_group": "P6_3/mmc", "share_of_atoms": 0.133, "formation_energy_eV_per_atom": -0.273, "structure_is_from": "the Materials Project"}], "energy_above_that_mixture_meV_per_atom": 71}, "structure": {"cell": {"a": 4.322, "c": 9.255}, "sites": [["Sr", "2a", 0, 0, 0], ["Ni", "2c", "1/3", "2/3", 0.25], ["Sb", "2d", "1/3", "2/3", 0.75]], "relaxed_in": "r²SCAN+rVV10", "before_relaxation": {"source": "a calculated one from the Alexandria database", "space_group": "P6_3/mmc", "cell": {"a": 4.354, "c": 9.423}, "sites": [["Sr", "2a", 0, 0, 0], ["Ni", "2c", "1/3", "2/3", 0.25], ["Sb", "2d", "1/3", "2/3", 0.75]]}}, "notes_on_the_results": {"notes": ["The formation energy is relative to fcc Sr (ferromagnetic in r²SCAN+rVV10, unlike the real metal; the moments lower that metal by about 8 meV per Sr atom), ferromagnetic fcc Ni and rhombohedral Sb.", "Another structure of this formula, one built by analogy with a form of SrPtSb, in space group P-6m2, lies 3 meV per atom above the crystal, which counts as a tie, and has nearly the same volume.", "The magnetic order is undecided, since a rougher run with opposed spins, which are slight within the atomic spheres, ended near or below parallel spins and wasn't followed up. DFT often gives a metal weak moments that the real one lacks, so this one's may not be real.", "Its states at the Fermi level have no value with spin–orbit coupling, since the ground state and the further runs with it and without it don't all have the same net moment, which may or may not be the coupling's doing."]}, "run_times": {"relaxation_and_ground_state": ["The learned potential PET-OMat, first guess at the structure, which DFT may not use (6 atoms): 8 s on 4 vCPUs (AMD EPYC).", "r²SCAN+rVV10 single point, 7 runs (6 atoms): from 8 s (256 k-points, light settings) to 26 s (864 k-points, spin-polarised) on 4 vCPUs (AMD EPYC), summing to 1.8 min.", "r²SCAN+rVV10 single point, 4 runs (12 atoms, 128 k-points, spin-polarised, light settings): 6 to 12 s each on 16 vCPUs (AMD EPYC), summing to 39 s.", "r²SCAN+rVV10 relaxation, 3 runs (6 atoms): from 11 s (864 k-points, 4 steps) to 16 s (864 k-points, spin-polarised, 4 steps) on 16 vCPUs (AMD EPYC), summing to 41 s.", "r²SCAN+rVV10 single point with band energies (6 atoms, 864 k-points, bands at 128 k-points, spin-polarised): 15 s on 16 vCPUs (AMD EPYC).", "r²SCAN+rVV10 single point with density of states (6 atoms, 196 k-points, 1,568-point k-mesh for the density of states, spin-polarised): 12 s on 16 vCPUs (AMD EPYC).", "r²SCAN+rVV10+SOC single point with density of states (6 atoms, 196 k-points, 1,568-point k-mesh for the density of states): 22 s on 16 vCPUs (AMD EPYC).", "Together these used 42 vCPU-minutes."]}}